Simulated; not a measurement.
{"formula": "Th2Se5", "space_group": "Pbcn", "property": "orbital make-up of the electronic states", "method": {"name": "r²SCAN, with Löwdin's projections of the states", "program": "our DFT code", "known_error": "In our tests on 61 crystals, our DFT code and VASP agreed within 0.05 eV on a centre and 1 point on a share nine times in ten, but another choice of orbitals often changes a share by 10 to 60% of itself, and typically moves a centre by 0.1 eV, or by 0.3 for an early metal's d and 0.7 for a metal's p."}, "notes": ["Our DFT code projects the states on free atoms' orbitals, made orthogonal by Löwdin's method, and our own script averages over energy, so counts and shares are approximate.", "A shell's centre is the mean energy of the middle 80% of its filled states, over all its element's atoms, and its marks are the means around their 10% and 90% points. Its count includes its share of the bonds, so a formally empty shell has one too.", "Energies are from the valence-band top, and states are counted down to −12 eV, or −17 for Th 6d and Se 4p. A shell may have gaps between its marks, so its centre is a mean and needn't be a level. Weight in a distant band can pull a mark far out, and the centre too.", "The shares of the highest filled and the lowest empty state are means over any states that are degenerate with them. Those within 0.3 eV can differ, since a flatter band nearby can outweigh that state.", "In reality the 5f states of Th are much changed by spin–orbit coupling and by correlation, which are left out, so their figures are only a rough guide.", "The rest of the states lies in shells that aren't named, such as most elements' outer s, or in no orbital, as between the atoms. Most metals' empty p shells aren't projected on, so their neighbours' counts and shares take in part of that weight.", "The d shell of Th is wide enough to take in part of the neighbours' states, so its weight in the filled states can be too high.", "The f shell of Th is empty in the free atom, so its count is mixed in from other states, and its weight in the filled states depends much on the projection.", "r²SCAN puts the empty f levels of Th too low, so their share of the lowest empty states can be too high.", "These states are calculated without spin–orbit coupling, which would split Se 4p, Th 5f and Th 6d."], "structure": {"cell": {"a": 8.029, "b": 10.722, "c": 8.041}, "sites": [["Th", "8d", 0.262, 0.1471, -0.0129], ["Se", "4c", 0, 0.7496, 0.25], ["Se", "8d", 0.11, 0.1021, 0.3596], ["Se", "8d", 0.1325, 0.3927, 0.1162]], "relaxed_in": "r²SCAN", "starting_structure": "a measured one from the Crystallography Open Database"}, "values": {"filled_shells": {"Th 6d": {"electrons_per_atom": 2.3, "centre_eV": null, "lower_mark_eV": null, "upper_mark_eV": -1.6}, "Th 5f": {"electrons_per_atom": 0.6, "centre_eV": -2.03, "lower_mark_eV": -4.0, "upper_mark_eV": -0.8}, "Se 4p": {"electrons_per_atom": 4.4, "centre_eV": -3.0, "lower_mark_eV": -5.2, "upper_mark_eV": -1.2}}, "shares_within_0.3_eV_of_the_valence_band_top_percent": {"Se 4p": 75, "Th 5f": 11, "Th 6d": 9, "the rest": 5}, "shares_within_0.3_eV_of_the_conduction_band_bottom_percent": {"Se 4p": 48, "Th 5f": 32, "Th 6d": 12, "the rest": 7}, "shares_of_the_highest_filled_state_percent": {"Se 4p": 74, "Th 5f": 12, "Th 6d": 9, "the rest": 4}, "shares_of_the_lowest_empty_state_percent": {"Se 4p": 54, "Th 5f": 25, "Th 6d": 13, "the rest": 9}}, "ground_state": {"method": "r²SCAN", "program": "our DFT code", "energy_above_hull_meV_per_atom": 0, "magnetic_order": "none"}, "notes_on_the_results": {"notes": ["Part of Th 6d lies far down, among the s bands, which pull its lower mark down to −12.6 eV, and can pull its centre too, which comes out at −4.27 eV, so neither is given as a value.", "The remaining notes are on the crystal's structure and ground state.", "At its size, the gap in r²SCAN is typically 20 to 40% too narrow, by our tests, and can be under half the real one."]}, "run_times": {"this_property": ["Our DFT code, r²SCAN single point with density of states (28 atoms, 3×3×3 k-mesh, 294-point k-mesh for the density of states): 94 s on 16 vCPUs (AMD EPYC)."]}}